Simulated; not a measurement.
{"formula": "ZnMn3Cr8S16", "space_group": "R3m", "property": "phonon spectrum", "method": {"name": "harmonic phonons by finite displacements in r²SCAN", "program": "The DFT code for the forces and phonopy 4.13 for the interpolation, with our own scripts for the force constants and sums", "known_error": "In our tests of r²SCAN on magnetic insulators, mostly with a U, the highest optical frequency at Γ, without any longitudinal shift, was typically 1% from the measured one and at worst 35% (17 crystals), and the entropy, which lacks the spins' part, up to 22% too low (4)."}, "notes": ["The force constants are from frozen waves at 4 distinct wavevectors, on a superlattice that is at least 14 Å across.", "The LO–TO splitting is from Born charges and ε∞ found by perturbation theory with PBEsol+U, on the crystal as relaxed in PBEsol+U, with a U of 2.8 eV on Cr and 3.9 eV on Mn, so the longitudinal modes and the highest frequency are less sure than the rest.", "The sums over the modes are given whether or not the crystal survives to each temperature, and leave out anharmonicity, thermal expansion and the spins' part.", "But for a few atoms, the crystal's cell is nearly 2 copies of a smaller one.", "The smaller cell's bands and phonon branches are folded into this one's zone, so a gap may be direct, or a state or mode lie at Γ, only by that folding.", "The forces are those of its calculated ferrimagnetic order at 0 K.", "An instability between the calculated wavevectors could be missed, as could a weak one to a uniform strain.", "The Debye temperature is that of a Debye spectrum with the same mean frequency, and can lie far from the usual one, which rests on the sound waves.", "The dispersion's lines are in the reciprocal axes of the conventional cell, and run from Γ up to the wave that doubles the primitive cell. A point with * is interpolated, which is least sure for the lowest branches, and can make a real mode imaginary. At ζ = 0 the longitudinal modes have their shift for that direction.", "Wavevectors q are in the reciprocal axes of the conventional cell.", "The remaining notes are on the crystal's structure and ground state.", "r²SCAN can choose the wrong magnetic order, or give one to a crystal that really has none."], "caution": "The crystal's structure or ground state is in some doubt; see the notes after the results.", "structure": {"cell": {"a": 7.123, "c": 34.903}, "sites": [["Zn", "3a", 0, 0, 0], ["Mn", "3a", 0, 0, 0.125], ["Mn", "3a", 0, 0, 0.4997], ["Mn", "3a", 0, 0, 0.6249], ["Cr", "3a", 0, 0, 0.3123], ["Cr", "3a", 0, 0, 0.8121], ["Cr", "9b", 0.167, 0.833, 0.8963], ["Cr", "9b", 0.1675, 0.8325, 0.3953], ["S", "3a", 0, 0, 0.1932], ["S", "3a", 0, 0, 0.4315], ["S", "3a", 0, 0, 0.6927], ["S", "3a", 0, 0, 0.9328], ["S", "9b", 0.1518, 0.8482, 0.2692], ["S", "9b", 0.1519, 0.8481, 0.7687], ["S", "9b", 0.1798, 0.8202, 0.0222], ["S", "9b", 0.1816, 0.8184, 0.5228]], "relaxed_in": "r²SCAN", "starting_structure": "a guess, made by putting other elements into another crystal's structure, and relaxing or resizing it with learned potentials"}, "values": {"has_imaginary_modes": false, "highest_frequency_cm-1": 389, "optical_frequencies_at_gamma_cm-1": [71, 71, 100, 100, 123, 129, 130, 130, 134, 134, 135, 137, 138, 138, 141, 141, 141, 152, 171, 177, 177, 186, 188, 188, 207, 207, 232, 232, 237, 237, 237, 251, 251, 252, 252, 253, 260, 261, 261, 272, 276, 276, 284, 284, 285, 286, 286, 286, 297, 297, 298, 298, 298, 300, 300, 302, 302, 302, 313, 314, 314, 315, 315, 319, 325, 340, 340, 344, 347, 347, 355, 355, 358, 358, 366, 367, 367, 367, 379, 382, 388], "frequencies_at_zone_boundary_cm-1": {"q = (0, 0, 3/2)": [41, 41, 44, 44, 88, 90, 118, 118, 120, 120, 127, 131, 133, 133, 133, 138, 138, 144, 147, 148, 153, 153, 157, 157, 202, 202, 203, 203, 233, 233, 235, 236, 236, 241, 244, 244, 250, 250, 251, 251, 265, 265, 270, 270, 276, 280, 288, 288, 290, 290, 290, 295, 295, 295, 297, 297, 299, 299, 302, 302, 307, 308, 314, 314, 315, 315, 332, 336, 340, 340, 346, 346, 350, 354, 357, 359, 359, 363, 363, 365, 379, 381, 387, 389], "q = (0, 1/2, 1)": [71, 71, 94, 94, 100, 100, 101, 101, 124, 130, 132, 132, 139, 139, 141, 146, 151, 168, 169, 172, 172, 173, 176, 177, 177, 178, 186, 188, 188, 202, 202, 232, 233, 235, 235, 251, 251, 252, 253, 253, 271, 276, 276, 277, 277, 281, 283, 283, 284, 284, 285, 286, 294, 295, 298, 299, 301, 301, 306, 306, 314, 314, 316, 316, 317, 325, 333, 336, 336, 337, 341, 343, 349, 354, 354, 356, 358, 359, 360, 362, 368, 377, 382, 387], "q = (1/2, 0, 1/2)": [78, 82, 86, 89, 104, 104, 105, 109, 129, 129, 132, 134, 136, 139, 142, 142, 143, 146, 155, 159, 172, 173, 173, 174, 185, 190, 191, 195, 205, 205, 216, 219, 228, 231, 245, 246, 251, 252, 254, 256, 264, 265, 270, 272, 279, 282, 284, 286, 286, 286, 290, 292, 296, 297, 298, 300, 300, 301, 302, 304, 314, 315, 315, 315, 323, 325, 331, 333, 336, 339, 342, 343, 349, 350, 355, 356, 358, 359, 361, 368, 374, 378, 379, 380]}, "dispersion_cm-1": {"(ζ, 0, 0)": {"ζ = 0": [0, 0, 0, 71, 71, 100, 100, 123, 129, 131, 131, 134, 134, 135, 137, 138, 139, 141, 141, 142, 152, 171, 177, 177, 186, 188, 188, 207, 207, 232, 232, 237, 237, 237, 251, 251, 252, 252, 253, 260, 261, 263, 272, 276, 276, 284, 284, 285, 286, 286, 286, 297, 297, 298, 298, 298, 300, 300, 302, 302, 302, 313, 314, 314, 315, 319, 325, 331, 340, 340, 344, 347, 347, 355, 355, 358, 358, 366, 367, 367, 379, 380, 382, 388], "ζ = 3/4*": [57, 57, 67, 81, 94, 105, 113, 118, 118, 127, 128, 132, 137, 138, 139, 142, 142, 144, 146, 151, 153, 155, 157, 180, 184, 194, 205, 207, 219, 222, 223, 227, 228, 241, 246, 248, 252, 252, 253, 259, 262, 263, 263, 268, 278, 278, 282, 288, 292, 293, 293, 295, 296, 297, 297, 298, 298, 299, 301, 301, 311, 313, 314, 316, 316, 320, 332, 335, 338, 341, 344, 345, 349, 354, 354, 357, 361, 363, 364, 367, 374, 378, 380, 383], "ζ = 3/2": [71, 71, 94, 94, 100, 100, 101, 101, 124, 130, 132, 132, 139, 139, 141, 146, 151, 168, 169, 172, 172, 173, 176, 177, 177, 178, 186, 188, 188, 202, 202, 232, 233, 235, 235, 251, 251, 252, 253, 253, 271, 276, 276, 277, 277, 281, 283, 283, 284, 284, 285, 286, 294, 295, 298, 299, 301, 301, 306, 306, 314, 314, 316, 316, 317, 325, 333, 336, 336, 337, 341, 343, 349, 354, 354, 356, 358, 359, 360, 362, 368, 377, 382, 387]}, "(ζ, ζ, 0)": {"ζ = 0": [0, 0, 0, 71, 71, 100, 100, 123, 129, 131, 131, 134, 134, 135, 137, 138, 139, 141, 141, 142, 152, 171, 177, 177, 186, 188, 188, 207, 207, 232, 232, 237, 237, 237, 251, 251, 252, 252, 253, 260, 261, 263, 272, 276, 276, 284, 284, 285, 286, 286, 286, 297, 297, 298, 298, 298, 300, 300, 302, 302, 302, 313, 314, 314, 315, 319, 325, 331, 340, 340, 344, 347, 347, 355, 355, 358, 358, 366, 367, 367, 379, 380, 382, 388], "ζ = 1/3*": [86, 88, 97, 99, 101, 103, 104, 107, 126, 128, 131, 134, 135, 137, 142, 143, 146, 148, 161, 162, 169, 174, 176, 180, 183, 188, 193, 202, 203, 204, 211, 211, 221, 226, 242, 242, 252, 254, 256, 257, 263, 264, 271, 274, 278, 281, 285, 286, 288, 289, 289, 290, 297, 298, 299, 299, 301, 302, 302, 304, 313, 314, 314, 316, 328, 329, 331, 332, 337, 338, 340, 343, 348, 351, 352, 354, 357, 360, 363, 369, 374, 375, 379, 379], "ζ = 1/2": [71, 71, 94, 94, 100, 100, 101, 101, 124, 130, 132, 132, 139, 139, 141, 146, 151, 168, 169, 172, 172, 173, 176, 177, 177, 178, 186, 188, 188, 202, 202, 232, 233, 235, 235, 251, 251, 252, 253, 253, 271, 276, 276, 277, 277, 281, 283, 283, 284, 284, 285, 286, 294, 295, 298, 299, 301, 301, 306, 306, 314, 314, 316, 316, 317, 325, 333, 336, 336, 337, 341, 343, 349, 354, 354, 356, 358, 359, 360, 362, 368, 377, 382, 387]}, "(0, 0, ζ)": {"ζ = 0": [0, 0, 0, 71, 71, 100, 100, 123, 130, 131, 131, 134, 134, 135, 138, 138, 138, 141, 141, 142, 152, 171, 177, 177, 186, 188, 188, 207, 207, 232, 232, 237, 237, 237, 251, 251, 252, 252, 253, 261, 261, 262, 272, 276, 276, 284, 284, 285, 286, 286, 286, 297, 297, 298, 298, 298, 300, 300, 302, 302, 302, 314, 314, 315, 315, 318, 325, 331, 340, 340, 345, 347, 347, 355, 355, 358, 359, 366, 367, 367, 379, 381, 382, 388], "ζ = 3/4*": [22, 22, 46, 62, 62, 108, 108, 124, 125, 128, 128, 133, 133, 133, 134, 138, 138, 143, 145, 145, 146, 154, 168, 168, 195, 195, 206, 206, 211, 233, 233, 237, 237, 239, 250, 250, 250, 251, 251, 256, 263, 263, 273, 273, 273, 283, 286, 286, 287, 287, 287, 296, 296, 297, 298, 298, 299, 299, 302, 302, 304, 313, 314, 314, 315, 315, 329, 334, 340, 340, 347, 347, 347, 357, 357, 357, 358, 365, 365, 366, 379, 381, 384, 389], "ζ = 3/2": [41, 41, 44, 44, 88, 90, 118, 118, 120, 120, 127, 131, 133, 133, 133, 138, 138, 144, 147, 148, 153, 153, 157, 157, 202, 202, 203, 203, 233, 233, 235, 236, 236, 241, 244, 244, 250, 250, 251, 251, 265, 265, 270, 270, 276, 280, 288, 288, 290, 290, 290, 295, 295, 295, 297, 297, 299, 299, 302, 302, 307, 308, 314, 314, 315, 315, 332, 336, 340, 340, 346, 346, 350, 354, 357, 359, 359, 363, 363, 365, 379, 381, 387, 389]}}, "density_of_states": {"bin_width_cm-1": 20, "percent_of_modes": [0, 0, 1, 2, 2, 4, 8, 6, 4, 4, 4, 4, 7, 6, 14, 10, 6, 9, 6, 2]}, "mean_frequency_cm-1": 247, "mean_frequency_by_element_cm-1": {"Zn": 145, "Mn": 176, "Cr": 237, "S": 271}, "debye_temperature_of_the_mean_frequency_K": 473, "widest_gap_cm-1": 0, "zero_point_energy_meV_per_atom": 45.9, "vibrational_free_energy_meV_per_atom": {"50 K": 46, "100 K": 44, "200 K": 33, "298 K": 12, "600 K": -92, "1000 K": -289}, "vibrational_entropy_J_per_K_mol_atoms": {"50 K": 1.3, "100 K": 5.7, "200 K": 16.1, "298 K": 24.3, "600 K": 40.6, "1000 K": 53.1}, "isochoric_heat_capacity_J_per_K_mol_atoms": {"50 K": 3.2, "100 K": 10.4, "200 K": 19.0, "298 K": 21.9, "600 K": 24.1, "1000 K": 24.7}, "isochoric_specific_heat_at_298_K_J_per_g_K": 0.53, "mean_on_site_force_constant_N_per_m": {"Zn": 96, "Mn": 121, "Cr": 195, "S": 151}, "rms_displacement_along_one_axis_at_298_K_Å": {"Zn": 0.09, "Mn": 0.088, "Cr": 0.075, "S": 0.08}, "rms_displacement_along_one_axis_at_0_K_Å": {"Zn": 0.045, "Mn": 0.046, "Cr": 0.041, "S": 0.048}, "rms_displacement_by_axis_at_298_K_Å": {"Zn": {"c": 0.091, "perpendicular to c": 0.09}, "Mn": {"c": 0.088, "perpendicular to c": 0.088}, "Cr": {"c": 0.075, "perpendicular to c": 0.075}, "S": {"c": 0.081, "perpendicular to c": 0.08}}}, "ground_state": {"method": "r²SCAN", "program": "dft", "energy_above_hull_meV_per_atom": 1, "magnetic_order": "ferrimagnetic", "kind_of_order_is_decided_in_this_method": false}, "notes_on_the_results": {"notes": ["The optical frequencies at Γ are without the shift of the longitudinal modes, which takes none above the highest.", "The zone's boundary is listed only where a wave doubles the cell. The softest mode there has 44% of its kinetic energy on S, 35% on Cr and 11% on Mn, and moves the atoms mostly perpendicular to c.", "The spectrum has no gap wider than 6 cm⁻¹.", "The remaining notes are on the crystal's structure and ground state.", "The magnetic order is undecided, since the lowest states are too close to rank with confidence.", "The gap depends on the order: in r²SCAN and on the same k-points, another state, with opposed spins and no net moment, has a gap that is 0.24 eV wider.", "Without a U, the gap in r²SCAN of a compound with moments on an open d shell can be several times too narrow."]}, "run_times": {"this_property": ["r²SCAN single point, 167 runs (spin-polarised): from 24 s (28 atoms, 128 k-points) to 7.2 min (56 atoms, 64 k-points) on 16 vCPUs, summing to 9.2 h.", "PBEsol+U single point (28 atoms, 25 k-points, spin-polarised): 33 s on 4 vCPUs (Intel Xeon).", "PBEsol+U single point (28 atoms, 108 k-points, spin-polarised): 40 s on 16 vCPUs (Intel Xeon).", "PBEsol+U relaxation (28 atoms, 25 k-points, spin-polarised, 5 steps): 27 s on 16 vCPUs (Intel Xeon).", "PBEsol+U single point with band energies, 2 runs (28 atoms, 108 k-points, spin-polarised): 17 s (bands at 8 k-points) and 23 s (bands at 27 k-points) on 16 vCPUs (AMD EPYC).", "PBEsol+U DFPT permittivity and Born charges with their ground state (28 atoms, 49 k-points, further k-points of its own for the field's response, spin-polarised): 1.7 min on 16 vCPUs (AMD EPYC).", "phonopy, phonon spectrum and thermal properties from given force constants (28 atoms): 15 s on 4 vCPUs (Intel Xeon).", "phonopy, phonon density of states from given force constants (28 atoms): 6 s on 4 vCPUs (Intel Xeon).", "phonopy, phonon dispersion from given force constants (28 atoms): 2 s on 4 vCPUs (Intel Xeon).", "Together these used 149 vCPU-hours."]}}